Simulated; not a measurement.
{"title": "A matched pair for the selective deposition of Ru: Ru(EtCp)₂, with no inhibitor, on Ru(0001) and on AlN", "precursor": "Ru(EtCp)₂ [bis(ethylcyclopentadienyl)ruthenium]", "co-reactant": "H₂ [hydrogen]", "series": ["Selective deposition: each precursor, with no inhibitor, on two surfaces. The first is bare Ru(0001), and the second is AlN(0001), with NH₂ on three in four of the top Al atoms and NH₃ on the rest", "Selective deposition: Ru(EtCp)₂ [bis(ethylcyclopentadienyl)ruthenium], with no inhibitor, on two surfaces. The first is bare Ru(0001), and the second is each member in turn"], "method": "Plane-wave PAW DFT, on periodic slabs. Learned potentials quenched any glass and proposed the poses and paths, and r²SCAN+rVV10 refined the lowest, so it gives the structures, bond lengths and charges. The other functionals' energies are single points on those structures, with hybrids only where the slab has a gap. A lower pose or path may exist, and only a few sorts of first reaction were searched.", "known_errors": "Such calculations failed our test of whether they predict a measured selectivity. A kinetic rule, which we fixed beforehand, turned their energies into a call of growth on one surface, on the other, or with no selectivity. It was right for 22 of 50 published cases (44%), where always saying “no selectivity” is right for 25. Of the 25 selective cases it got 6 and had 3 backwards, and it called 9 of the other 25 selective. Where all the functionals agreed it was right for 19 of 38. On 24 further cases it got 11, as does that same guess. This tests the slabs, the energies and that rule together, and says nothing of any one energy's accuracy. The simpler comparisons of rates that are given here weren't tested themselves, and neither they nor the methods' agreement should be read as a forecast of whether or where a film grows. Each surface is one small, ideal patch, which is taken to stay as it is. A rate is that of the most reactive site that was found, however scarce, so a face with few such sites can seem as reactive as one with many. Steps, grain boundaries, dirt, later reactions, the precursor's decomposition in the gas and the growth of nuclei are left out, so a ratio of first steps' rates isn't a film's selectivity. This method's transition states missed our check against measurements: r²SCAN+rVV10 put 18 of 19, mostly of small molecules on silicon and metals, lower against the gas than experiments do, and was off by 0.38 eV on average (76% of their mean size, or 3.7 decades in a rate at 250 °C), and rev-vdW-DF2 by 0.30 eV (59%). A second check judged r²SCAN+rVV10's mean errors by pass marks that we fixed beforehand. Its measurements are mostly of small molecules, and its desorptions mostly of weakly bound ones, near 200 K. The 55 free-energy barriers to desorption from metals were 22% off, mostly too high, which passes, but is no better than guessing one value for all (rev-vdW-DF2 was 30% off, mostly too low, and misses). Without Au and Ag r²SCAN+rVV10's error is 32%, which would miss. The 31 on bare oxides and graphite were 18% off, which passes (rev-vdW-DF2 was 29% off, and misses). The 20 prefactors of desorption were 1.5 decades off, mostly too high, which only just passes, but is no better than guessing one value for all. The 16 free-energy barriers to a first reaction on metals were 26% off, mostly too low, which misses (rev-vdW-DF2 was 26% off, mostly too low, and misses). The 14 free-energy barriers to a layer's decomposition on metals were 51% off, mostly too high, which misses, and is no better than guessing one value for all (rev-vdW-DF2 was 50% off, and misses). The worst was four times too high, in a perfect layer that left its fragments no free site, and 3 more layers gave no value. The 10 chances that a precursor reacts at a collision were 4.2 decades off, too high in 8, which misses, and is no better than guessing one value for all (rev-vdW-DF2 was 4.0 decades off, too high in 8, and misses). About half of those references are our estimates from the dose that saturates a face, whereas the calculation is for its best site. The 12 chances that H₂ or CH₄ reacts at a collision with a metal were 1.6 decades off, too high in 12, which passes (rev-vdW-DF2 was 1.0 decades off, too high in 10, and passes). The 43 full layers' densities were 27% off, which misses. On metals the outcome was right for 42 of 43 molecules that react on heating, and 18 of 27 that leave whole, which misses. Another 5 of its slowest cases hadn't ended. No rate was checked for a precursor of Mo, Ru or Hf, on a native oxide, or for any precursor on a layer.", "definitions": "Energies are electronic ones, in eV, with no zero-point term. A binding energy, a top and a reaction energy count from the surface and the molecule apart, and are negative where they lie lower. A reaction's top is its highest saddle, or what stands in for one, and its products may lie higher still. Its barrier is that top above the whole molecule's bound state, as it's given. No barrier was searched between that state and the gas or a path's start, so the desorption barrier is taken as the binding's size. A reaction's values are those of the site where its path was followed, and its product may lie lower at another. A table of the fastest reaction's rates takes each method's own fastest at each temperature. A star marks what is bound to the surface, and ·H a molecule or ligand that has taken up a hydrogen.", "rates": {"about": "Rates are by transition-state theory, from each named method's energies on r²SCAN+rVV10's structures, with a value for each temperature. The spread is the range of the methods' logarithms. rev-vdW-DF2 and optB88-vdW are close kin, so their agreement shows little. Gases are ideal, with their translation, rigid rotation, symmetry number and spin. Calculated vibrations are r²SCAN+rVV10's harmonic ones, of the whole molecule and of the surface's light atoms that it engages. A small imaginary one counts as real, and any under 50 cm⁻¹ is raised to that. Estimated vibrations come from a rule of ours, which turns a gas's rigid motions into soft vibrations and is fitted to calculated ones, so their prefactors are only typical ones. On 919 calculated states, most of them outside that fit, it misses the free energy's thermal part by 12% on average (about 13-fold in a rate at 280 °C), and by far more with bulky ligands, so it's shifted to match a like calculated state where there is one. Every site is taken to cover 0.2 nm², to match the calculated one, to ignore its neighbours and to trap each molecule that strikes it while it's empty. Desorption follows from that by detailed balance. “At once” marks a constant over kT/h, about 10¹³ s⁻¹, where this theory fails and no spread is given. A reaction's rate is how fast an unreacted site is converted for good, if that were its only reaction. A product can fall back until its by-product leaves, or until a further step uses it up, which is assumed to take a second. Only the time that a site spends unreacted is counted, so a rate can exceed that step's. An H atom that splits off an arriving molecule on a metal is assumed not to return. The rate includes the wait for a molecule, so it can't exceed the collisions, and methods that all reach that limit may still differ on the barrier. Tunnelling, other conformers and a weakly bound molecule's free gliding are left out, so the spread isn't the whole error. These are single steps on an ideal face, and not rates of growth.", "celsius": [150, 250, 350], "pressures_Pa": {"precursor": 10, "co-reactant": 100}}, "surfaces": {"Ru(0001)": {"is": "bare Ru(0001)", "work_function_eV": {"r²SCAN+rVV10": 5.15}}, "AlN": {"is": "AlN(0001), with NH₂ on three in four of the top Al atoms and NH₃ on the rest", "note": "The slab is undoped, so the field of the crystal's spontaneous polarisation isn't screened by carriers. Its lowest empty level lies at its back, which narrows its gap and can take an adsorbate's electron.", "slab's_band_edges_from_the_vacuum_eV": {"r²SCAN+rVV10": {"highest_filled": -5.23, "lowest_empty": -2.35}, "HSE06-D3(BJ)": {"highest_filled": -5.87, "lowest_empty": -2.41}}}}, "precursor_on_the_clean_surfaces": {"Ru(0001)": {"cell": "1.01 nm², 64 atoms before the gas, 3×3 k-points and 510 eV", "doubts": ["Some of these results are doubtful; see the notes after them."], "whole_molecule": {"held_by": "3 bonds between its Ru and the face's Ru and 5 bonds between its C and the face's Ru", "shortest_distances_Å": {"its Ru to the face's Ru": 2.56, "its C to the face's Ru": 2.14}, "its_most_stretched_bond": "Ru–C, by 114%", "bader_charge_of_the_bound_molecule_e": -0.38, "binding_energy_eV": {"r²SCAN+rVV10": -3.15, "rev-vdW-DF2": -2.7, "optB88-vdW": -2.62, "spread": "0.53 eV (17%)"}, "vibrations": "calculated", "desorption": {"log10_prefactor_per_second_at_250_C": 18.1, "log10_rate_constant_per_second": {"r²SCAN+rVV10": [-20.3, -13.0, -8.0], "rev-vdW-DF2": [-15.0, -8.6, -4.3], "optB88-vdW": [-14.0, -7.9, -3.7], "spread": [6.3, 5.1, 4.3]}}}, "fastest_reaction_by_r²SCAN+rVV10_at_250_C": {"equation": "Ru(EtCp)₂ → C₁₄H₁₇Ru* + H*, by C–H scission", "doubts": ["Its top is the highest structure on the lowest way through all that DFT's search calculated, and may be no true saddle.", "Some of these results are doubtful; see the notes after them."], "sort": "scission of one of its C–H bonds", "lengths_at_its_top_Å": {"C–H, parting": 1.44}, "bader_charge_of_the_gas's_atoms_at_its_end_e": -0.59, "barrier_eV": {"r²SCAN+rVV10": 0.21, "rev-vdW-DF2": 0.18, "optB88-vdW": 0.22, "spread": "0.04 eV (19%)"}, "reaction_energy_eV": {"r²SCAN+rVV10": -3.94, "rev-vdW-DF2": -3.44, "optB88-vdW": -3.31, "spread": "0.63 eV (16%)"}, "vibrations": "calculated", "log10_prefactor_per_second_at_250_C": 13.0, "notes_on_the_results": {"doubts": ["An approximate top stands in for its transition state, so its rate is rough.", "On its path the molecule comes near its periodic image, so the values include that contact."]}}, "log10_rate_of_the_fastest_reaction_per_site_per_second": {"r²SCAN+rVV10": [4.2, 4.1, 4.1], "rev-vdW-DF2": [4.2, 4.1, 4.1], "optB88-vdW": [4.2, 4.1, 4.1], "spread": [0.0, 0.0, 0.0]}, "other_reactions": [{"equation": "Ru(EtCp)₂ → Ru(EtCp)* + EtCp*", "no_result": "DFT followed it, but its top, its product or its rate was unsound, so its values are left out. As calculated it wasn't clearly faster than those that are given, though it might be."}], "notes_on_the_results": {"doubts": ["The bound molecule comes within 2.3 Å of its periodic image, so its energy includes that contact.", "The bound molecule has a bond far longer than in the gas (Ru–C, by 114%), so it's only loosely called whole. Its binding, and the barriers that count from it, are those of a molecule that has already opened or partly come apart."]}}, "AlN": {"cell": "1.00 nm², 144 atoms before the gas, 1×1 k-points and 510 eV", "doubts": ["Some of these results are doubtful; see the notes after them."], "whole_molecule": {"held_by": "no bond or hydrogen bond, going by distances", "shortest_distances_Å": {"its H to the face's N": 2.46}, "bader_charge_of_the_bound_molecule_e": -0.03, "binding_energy_eV": {"r²SCAN+rVV10": -0.82, "rev-vdW-DF2": -0.71, "optB88-vdW": -1.01, "HSE06-D3(BJ)": -0.85, "ωB97M-V": -0.94, "spread": "0.30 eV (37%)"}, "vibrations": "calculated", "desorption": {"log10_prefactor_per_second_at_250_C": 17.3, "log10_rate_constant_per_second": {"r²SCAN+rVV10": [8.9, 10.5, 11.6], "rev-vdW-DF2": [10.1, 11.5, 12.5], "optB88-vdW": [6.6, 8.7, 10.0], "HSE06-D3(BJ)": [8.4, 10.1, 11.3], "ωB97M-V": [7.4, 9.3, 10.6], "spread": [3.5, 2.8, 2.5]}}}, "fastest_reaction_by_r²SCAN+rVV10_at_250_C": {"equation": "N–H* + Ru(EtCp)₂ → N–Ru(EtCp)* + EtCpH", "doubts": ["Some of these results are doubtful; see the notes after them."], "sort": "exchange of its EtCp with the face's N–H", "lengths_at_its_top_Å": {"N–H, parting": 1.48, "H–C, forming": 1.27, "Ru–N, forming": 2.37}, "barrier_eV": {"r²SCAN+rVV10": 3.57, "rev-vdW-DF2": 3.5, "optB88-vdW": 3.41, "HSE06-D3(BJ)": 3.73, "spread": "0.32 eV (9%)"}, "reaction_energy_with_the_by_product_in_the_gas_eV": {"r²SCAN+rVV10": 1.0, "rev-vdW-DF2": 1.05, "optB88-vdW": 0.81, "HSE06-D3(BJ)": 0.92, "spread": "0.24 eV (24%)"}, "desorption_barrier_of_the_by_product_eV": "The products lie under 0.1 eV higher apart than where the path ended, which may be a strained state.", "vibrations": "calculated", "log10_prefactor_per_second_at_250_C": 12.9, "notes_on_the_results": {"doubts": ["Another proposed path, which might be lower, came to nothing in DFT."]}}, "log10_rate_of_the_fastest_reaction_per_site_per_second": {"r²SCAN+rVV10": [-32.4, -26.3, -22.2], "rev-vdW-DF2": [-32.8, -26.7, -22.4], "optB88-vdW": [-28.2, -23.0, -19.3], "HSE06-D3(BJ)": [-33.9, -27.6, -23.2], "spread": [5.7, 4.6, 3.9]}, "notes_on_the_results": {"doubts": ["The bound molecule comes within 2.6 Å of its periodic image, so its energy includes that contact."]}}}, "co_reactant_on_the_clean_surface": {"Ru(0001)": {"cell": "1.01 nm², 64 atoms before the gas, 3×3 k-points and 510 eV", "doubts": ["Some of these results are doubtful; see the notes after them."], "whole_molecule": {"held_by": "2 bonds between its H and the face's Ru", "shortest_distances_Å": {"its H to the face's Ru": 1.7}, "its_most_stretched_bond": "H–H, by 28%", "bader_charge_of_the_bound_molecule_e": -0.07, "binding_energy_eV": {"r²SCAN+rVV10": -0.68, "rev-vdW-DF2": -0.51, "optB88-vdW": -0.43, "spread": "0.25 eV (37%)"}, "vibrations": "calculated", "desorption": {"log10_prefactor_per_second_at_250_C": 14.7, "log10_rate_constant_per_second": {"r²SCAN+rVV10": [7.1, 8.5, 9.5], "rev-vdW-DF2": [9.1, 10.2, 10.9], "optB88-vdW": [10.1, 11.0, 11.6], "spread": [3.0, 2.5, 2.1]}}}, "fastest_reaction_by_r²SCAN+rVV10_at_250_C": {"equation": "H₂ → H* + H*", "doubts": ["Some of these results are doubtful; see the notes after them."], "sort": "scission of its H–H bond", "lengths_at_its_top_Å": {"H–H, parting": 1.17}, "bader_charge_of_the_gas's_atoms_at_its_end_e": -0.56, "barrier_eV": {"r²SCAN+rVV10": 0.02, "rev-vdW-DF2": 0.03, "optB88-vdW": 0.04, "spread": "0.02 eV"}, "top_eV": {"r²SCAN+rVV10": -0.66, "rev-vdW-DF2": -0.48, "optB88-vdW": -0.38, "spread": "0.28 eV (42%)"}, "reaction_energy_eV": {"r²SCAN+rVV10": -1.38, "rev-vdW-DF2": -1.17, "optB88-vdW": -1.04, "spread": "0.34 eV (25%)"}, "vibrations": "calculated", "notes_on_the_results": {"doubts": ["By r²SCAN+rVV10 at 250 °C its H could return within a second, so its rate holds only if that H is carried off."]}}, "log10_rate_of_the_fastest_reaction_per_site_per_second": {"r²SCAN+rVV10": [6.3, 6.2, 6.2], "rev-vdW-DF2": [6.3, 6.2, 6.2], "optB88-vdW": [6.3, 6.2, 6.2], "spread": [0.0, 0.0, 0.0]}, "notes_on_the_results": {"doubts": ["The bound molecule has a bond far longer than in the gas (H–H, by 28%), so it's only loosely called whole."]}}}, "co_reactant_on_what_the_precursor_leaves_at_250_C": {"AlN": {"the_fragment": "It's the product of N–H* + Ru(EtCp)₂ → N–Ru(EtCp)* + EtCpH. The fragment is taken as given. By r²SCAN+rVV10 at 250 °C and 10 Pa it forms at 10^-26.3 s⁻¹ for each site. That first reaction has doubts of its own. An atom that is called the face's may be the fragment's.", "cell": "1.00 nm², 160 atoms before the gas, 1×1 k-points and 510 eV", "whole_molecule": {"held_by": "no bond or hydrogen bond, going by distances", "shortest_distances_Å": {"its H to the face's N": 2.84}, "bader_charge_of_the_bound_molecule_e": 0.0, "binding_energy_eV": {"r²SCAN+rVV10": -0.07, "rev-vdW-DF2": -0.08, "optB88-vdW": -0.1, "HSE06-D3(BJ)": -0.09, "spread": "0.03 eV"}, "vibrations": "calculated", "desorption": {"log10_prefactor_per_second_at_250_C": 12.4, "log10_rate_constant_per_second": {"r²SCAN+rVV10": [12.6, 12.6, 12.5], "rev-vdW-DF2": [12.5, 12.5, 12.5], "optB88-vdW": [12.2, 12.2, 12.2], "HSE06-D3(BJ)": [12.4, 12.4, 12.4], "spread": [0.4, 0.4, 0.3]}}}, "fastest_reaction_by_r²SCAN+rVV10_at_250_C": {"equation": "Ru(EtCp)* + H₂ → RuH* + EtCpH", "doubts": ["Some of these results are doubtful; see the notes after them."], "sort": "transfer of its hydrogen to the fragment's EtCp", "lengths_at_its_top_Å": {"H–H, parting": 1.99, "H–C, forming": 1.92, "Ru–H, forming": 1.59}, "barrier_eV": {"r²SCAN+rVV10": 1.36, "rev-vdW-DF2": 1.38, "optB88-vdW": 1.38, "HSE06-D3(BJ)": 1.57, "spread": "0.21 eV (15%)"}, "top_eV": {"r²SCAN+rVV10": 1.29, "rev-vdW-DF2": 1.3, "optB88-vdW": 1.27, "HSE06-D3(BJ)": 1.49, "spread": "0.22 eV (17%)"}, "reaction_energy_with_the_by_product_in_the_gas_eV": {"r²SCAN+rVV10": 3.51, "rev-vdW-DF2": 3.49, "optB88-vdW": 3.5, "HSE06-D3(BJ)": 3.14, "spread": "0.37 eV (11%)"}, "vibrations": "calculated", "log10_prefactor_per_second_at_250_C": 9.8, "notes_on_the_results": {"doubts": ["By r²SCAN+rVV10 at 250 °C its product mostly falls back, so its rate rests on the assumed further step, and would be higher if that is quicker.", "A stretch of its way has no located saddle, and a higher one may lie there.", "One of its bonds parts where no saddle was located, so its saddle is that of another stage."]}}}}, "comparison": {"about": "These are calculated steps on ideal slabs, and no forecast of whether or where a film grows, even where the methods agree. A rule that we built on such steps called 22 of 50 published cases of selective deposition rightly (44%), where always saying “no selectivity” gets 25. What follows comes from the same states as the rates above. The precursor's uptake is how often an empty site gains it for at least a second. Where the bound molecule stays that long, every collision is assumed to count, less any that a calculated saddle before that state turns back. Otherwise it's the collisions times the chance of its likeliest reaction that leaves its central atom there. It has a range where a product can fall back or carry that atom off, or where the whole molecule, if it ignored its neighbours, would fill most sites but leaves within a second, as the further step that uses that state up takes a second or no time. Where r²SCAN+rVV10 has a by-product leave within that second, its calculated exit is the further step, and gives no range.", "log10_of_the_precursor's_uptake_on_Ru(0001)_over_that_on_AlN": {"r²SCAN+rVV10": [36.6, 30.5, 26.3], "rev-vdW-DF2": [37.0, 30.8, 26.5], "optB88-vdW": [32.4, 27.1, 23.4], "spread": [4.6, 3.7, 3.1]}, "at_250_C": "By r²SCAN+rVV10, on Ru(0001) the precursor binds by 3.2 eV and stays, and is assumed to be taken up at every collision, which is an upper limit, as any barrier on its way in is left out. On Ru(0001) its bound state already has a bond far longer than in the gas, and so is partly reacted. On AlN the precursor is taken up by reacting (N–H* + Ru(EtCp)₂ → N–Ru(EtCp)* + EtCpH), at under 10^-10 s⁻¹. On AlN that reaction may have an easier way than the one that is given, so the rate may be too low. Its calculated uptake is at least tenfold faster on Ru(0001) by all 3 methods."}}